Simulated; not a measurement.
{"formula": "In5As3Se3", "space_group": "Pmm2", "property": "lattice thermal conductivity", "of": {"temperature_K": 300}, "method": {"name": "the phonons' Boltzmann equation with three-phonon, four-phonon and isotope scattering, and wave-like tunnelling between branches, on forces from r²SCAN+rVV10", "program": "The DFT code, phono3py 4.13 and FourPhonon 1.3, with our own scripts for the force constants", "known_error": "In our test of r²SCAN near 300 K on 44 crystals that are bonded in three dimensions, it lay typically 13% above single crystals' measured values and 50% above polycrystals', and one in ten was off by a factor of 2."}, "notes": ["The crystal is taken as perfectly ordered, and any mixing of its elements on one kind of site, as in a solid solution, would usually lower the conductivity, and greatly if their masses differ widely.", "The conductivity is a mean over directions, for the perfect lattice as it is at 0 K, whether or not that survives to this temperature.", "The force constants were fitted to the forces in 128 randomly displaced supercells, with Born charges found by perturbation theory with r²SCAN.", "The strongest bonds set the cubic forces' share, which says little of a loosely held atom.", "The carriers' medians are weighted by the heat that each mode carries, and that of the free path needn't be the product of the other two. These medians follow whichever modes still carry the heat, so more scattering can raise them.", "Branches are counted from the lowest at each wavevector.", "The phonons' mesh has 825 wavevectors, and a listed mode's share of the heat is that of all its equivalent wavevectors together. The modes nearest Γ also stand for the longer waves that the mesh misses, so their shares, and those of the lowest frequencies, depend on the mesh. The four-phonon rates are sampled at random, so the lifetime and share of a mode that is scattered mostly that way can be far off.", "Tunnelling between branches is in the conductivity, and is left out of the shares of the heat and of the medians.", "The grains' walls are taken to scatter every phonon.", "An element's sites are numbered in the order in which the structure lists them.", "Wavevectors q are in the reciprocal axes of the conventional cell."], "caution": "Some of these results are doubtful; see the notes after them.", "structure": {"cell": {"a": 4.221, "b": 12.622, "c": 5.993}, "sites": [["In", "1a", 0, 0, 0], ["In", "2g", 0, 0.3454, 0.0093], ["In", "2h", 0.5, 0.1721, 0.5038], ["As", "1c", 0.5, 0, 0.2573], ["As", "2g", 0, 0.1735, 0.7608], ["Se", "1b", 0, 0.5, 0.7416], ["Se", "2h", 0.5, 0.351, 0.2812]], "relaxed_in": "r²SCAN+rVV10", "starting_structure": "a calculated one, made by putting other elements into a structure from the Materials Project or the Crystallography Open Database and relaxing it with the learned potential PET-OMat"}, "values": {"conductivity_W_per_m_K": 3.0, "conductivity_by_axis_W_per_m_K": null, "isotopically_pure_conductivity_W_per_m_K": 3.0, "conductivity_in_100_nm_grains_W_per_m_K": 2.1, "frequency_below_which_heat_is_carried_in_100_nm_grains_cm-1": {"50%": 46, "90%": 118}, "percent_of_heat_by_the_lowest_three_branches_in_100_nm_grains": 43, "lattice_thermal_diffusivity_mm2_per_s": 2.2, "isochoric_heat_capacity_MJ_per_m3_K": 1.36, "heat_carriers": {"median_free_path_nm": 28, "median_speed_km_per_s": 1.5, "median_lifetime_ps": 23, "percent_of_heat_capacity_that_carries_half_the_heat": 2.6}, "frequency_below_which_heat_is_carried_cm-1": {"50%": 40, "90%": 98}, "percent_of_heat_by_frequency_cm-1": {"0 to 20": 22, "20 to 40": 29, "40 to 60": 26, "60 to 80": 10, "80 to 100": 2, "100 to 120": 3, "120 to 140": 4, "over 140": 3}, "percent_of_heat_by_branch": {"1": 28, "2": 18, "3": 10, "4": 4, "5": 4, "6": 4, "7 to 33": 33}, "modes_that_carry_the_most_heat": [{"branch": 3, "at": "q = (0, 1/5, 0)", "equivalent_wavevectors": 2, "frequency_cm-1": 19, "speed_km_per_s": 3.3, "lifetime_ps": 110, "percent_of_heat": 2.6}, {"branch": 1, "at": "q = (1/15, 1/5, 1/11)", "equivalent_wavevectors": 8, "frequency_cm-1": 13, "speed_km_per_s": 1.6, "lifetime_ps": 130, "percent_of_heat": 1.9}, {"branch": 2, "at": "q = (0, 0, 1/11)", "equivalent_wavevectors": 2, "frequency_cm-1": 11, "speed_km_per_s": 2.1, "lifetime_ps": 170, "percent_of_heat": 1.5}, {"branch": 2, "at": "q = (0, 1/5, 1/11)", "equivalent_wavevectors": 4, "frequency_cm-1": 12, "speed_km_per_s": 1.9, "lifetime_ps": 110, "percent_of_heat": 1.5}, {"branch": 1, "at": "q = (0, 1/5, 1/11)", "equivalent_wavevectors": 4, "frequency_cm-1": 12, "speed_km_per_s": 1.7, "lifetime_ps": 140, "percent_of_heat": 1.4}, {"branch": 1, "at": "q = (1/15, 1/5, 0)", "equivalent_wavevectors": 4, "frequency_cm-1": 13, "speed_km_per_s": 1.9, "lifetime_ps": 110, "percent_of_heat": 1.4}, {"branch": 3, "at": "q = (0, 0, 1/11)", "equivalent_wavevectors": 2, "frequency_cm-1": 16, "speed_km_per_s": 3.1, "lifetime_ps": 71, "percent_of_heat": 1.3}, {"branch": 1, "at": "q = (0, 0, 1/11)", "equivalent_wavevectors": 2, "frequency_cm-1": 9, "speed_km_per_s": 1.7, "lifetime_ps": 210, "percent_of_heat": 1.2}], "heat_capacity_weighted_anharmonic_linewidth_percent_of_frequency": 1.4, "cubic_forces_at_classical_thermal_displacements_percent_of_harmonic": 19, "four_phonon_percent_of_heat_carrying_phonons_scattering": 35, "tunnelling_percent_of_conductivity": 3}, "ground_state": {"method": "r²SCAN+rVV10", "program": "dft", "energy_above_hull_meV_per_atom": 15, "magnetic_order": "none"}, "notes_on_the_results": {"notes": ["The values by direction aren't settled, since the mesh of phonons is too coarse for them.", "The conductivity would be 91% higher without four-phonon scattering, and 1% lower in the relaxation-time approximation. The rise without four-phonon scattering is more than those collisions' share suggests, partly since it rests on modes with little other scattering, which are sampled coarsely.", "Our own correction for the longest sound waves, which phono3py's mesh samples poorly, gives 8% of the conductivity.", "Tunnelling isn't calculated again for the mean values without four-phonon scattering, with one isotope of each element and in grains, but is held at 0.09 W/(m K).", "By the fitted force constants, the lowest optical mode at Γ is 29 cm⁻¹, moving the atoms mostly along a, with 91% of its kinetic energy on Se (91% on Se1); and the lowest mode of the waves that double the cell, at q = (0, 1/2, 0), is 10 cm⁻¹, moving the atoms mostly along a, with 61% of its kinetic energy on In (26% on In3 and 20% on In2), 26% on As (17% on As2) and 13% on Se (13% on Se2). Under 40 cm⁻¹ the fit can be off by tens of cm⁻¹, and can hide a weak instability.", "In its harmonic spectrum, by frozen waves, a mode at Γ or on the zone's boundary is too soft, beside the calculation's noise, to be sure of its frequency or that it's real.", "The remaining notes are on the crystal's structure and ground state.", "In r²SCAN+rVV10, a gap as narrow as this crystal's is often half the real one, or less."]}, "run_times": {"this_property": ["Drawing of randomly displaced supercells: 1 s on 4 vCPUs (AMD EPYC).", "r²SCAN+rVV10 single point, 27 runs: from 52 s (33 atoms, 24 k-points) to 8.0 min (55 atoms, 12 k-points) on 4 vCPUs, summing to 56 min.", "r²SCAN+rVV10 single point, 100 runs: from 14 s (33 atoms, 16 k-points) to 1.8 min (55 atoms, 36 k-points) on 16 vCPUs, summing to 60 min.", "r²SCAN+rVV10 single point, 5 runs: from 3 s (44 atoms, 12 k-points) to 4 s (55 atoms, 24 k-points) on one H100 GPU, summing to 18 s.", "r²SCAN DFPT permittivity and Born charges with their ground state (11 atoms, 150 k-points, further k-points of its own for the field's response): 82 s on 16 vCPUs (AMD EPYC).", "phono3py and FourPhonon, phonon Boltzmann transport with three-phonon scattering and randomly sampled four-phonon processes, after a fit of force constants to given forces (11 atoms, 825 three-phonon q-points): 3.1 min on 16 vCPUs (Intel Xeon).", "Together these used 21 vCPU-hours and 18 s of an H100."]}}